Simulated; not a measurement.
{"formula": "CsSnSe3", "space_group": "P-1", "property": "infrared spectrum", "method": {"name": "r²SCAN+rVV10, from the harmonic vibrations at Γ and the Born charges, with the response to a field in r²SCAN", "program": "dft", "known_error": "In our tests of r²SCAN on 200 measured infrared and Raman lines of 41 crystals, half of the frequencies were within 1.6% and nine in ten within 7%, soft ones worst, but no intensity was compared with a measurement."}, "notes": ["By symmetry, the optical modes are 15Ag, seen in Raman spectra alone; and 12Au, seen in infrared spectra alone.", "The lines are at their harmonic, transverse frequencies. Stability away from Γ wasn't calculated. Only some are described one by one, mostly the strongest. Intensities are areas, averaged over directions and for a mole of the formula as it's written. A relative one has the largest as 100, and is null where symmetry forbids the line. Only the main shares of the kinetic energy are given. A line with no motion named may still stretch bonds.", "The values leave out spin–orbit coupling.", "The remaining notes are on the crystal's structure and ground state.", "The gap in r²SCAN+rVV10 is typically 20 to 30% too narrow, by our tests."], "caution": "Some of these results are doubtful; see the notes after them.", "structure": {"cell": {"a": 7.13, "b": 7.11, "c": 8.081, "alpha": 93.56, "beta": 115.83, "gamma": 109.25}, "sites": [["Cs", "2i", 0.2309, 0.1891, 0.3692], ["Sn", "2i", 0.2237, 0.5144, 0.9272], ["Se", "2i", 0.1851, 0.6227, 0.6149], ["Se", "2i", 0.228, 0.6984, 0.2116], ["Se", "2i", 0.3358, 0.209, 0.9477]], "relaxed_in": "r²SCAN+rVV10", "starting_structure": "a calculated one from the Materials Project"}, "values": {"infrared_active_lines": 12, "strongest_line_cm-1": 161, "its_intensity_km_per_mol": 187, "total_intensity_km_per_mol": 723, "highest_polar_longitudinal_frequency_cm-1": 258, "lines": [{"frequency_cm-1": 40, "symmetry": "Ag", "relative_intensity": null, "raman_active": true, "kinetic_energy": "Cs 84%, Se 15%"}, {"frequency_cm-1": 64, "symmetry": "Au", "relative_intensity": 9, "raman_active": false, "kinetic_energy": "Cs 66%, Se 28%"}, {"frequency_cm-1": 89, "symmetry": "Au", "relative_intensity": 28, "raman_active": false, "kinetic_energy": "Se 78%"}, {"frequency_cm-1": 99, "symmetry": "Au", "relative_intensity": 26, "raman_active": false, "kinetic_energy": "Se 76%"}, {"frequency_cm-1": 139, "symmetry": "Au", "relative_intensity": 61, "raman_active": false, "kinetic_energy": "Se 88%", "motion": "stretches Sn–Se"}, {"frequency_cm-1": 161, "symmetry": "Au", "relative_intensity": 100, "raman_active": false, "kinetic_energy": "Se 69%, Sn 31%", "motion": "stretches Sn–Se"}, {"frequency_cm-1": 178, "symmetry": "Au", "relative_intensity": 11, "raman_active": false, "kinetic_energy": "Se 95%", "motion": "stretches Sn–Se"}, {"frequency_cm-1": 219, "symmetry": "Au", "relative_intensity": 87, "raman_active": false, "kinetic_energy": "Se 52%, Sn 48%", "motion": "stretches Sn–Se"}, {"frequency_cm-1": 245, "symmetry": "Au", "relative_intensity": 54, "raman_active": false, "kinetic_energy": "Sn 52%, Se 48%", "motion": "stretches Sn–Se"}, {"frequency_cm-1": 252, "symmetry": "Ag", "relative_intensity": null, "raman_active": true, "kinetic_energy": "Se 98%", "motion": "stretches Se–Se"}], "all_absorbing_lines_cm-1": [41, 55, 64, 67, 79, 89, 99, 139, 161, 178, 219, 245], "their_relative_intensities": [6, 2, 9, 3, 1, 28, 26, 61, 100, 11, 87, 54]}, "ground_state": {"method": "r²SCAN+rVV10", "program": "dft", "energy_above_hull_meV_per_atom": 0, "magnetic_order": "none"}, "notes_on_the_results": {"notes": ["The second strongest line, at 219 cm⁻¹, is 87% as strong as the strongest, so a small error could make them change places.", "The Born charges, as means over directions and each element's atoms, are 1.35 for Cs, 3.39 for Sn and −1.58 for Se."]}, "run_times": {"this_property": ["r²SCAN+rVV10 finite-difference Γ-point phonons with their ground state (10 atoms, 48 k-points): 19 min on 16 vCPUs (AMD EPYC).", "r²SCAN DFPT permittivity and Born charges with their ground state (10 atoms, 48 k-points, 432-point k-mesh for the field's response in a reduced basis): 11 min on 16 vCPUs (Intel Xeon).", "Together these used 8.1 vCPU-hours."]}}